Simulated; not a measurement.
{"formula": "YCu3Fe4O12", "space_group": "Im-3", "property": "orbital make-up of the electronic states", "method": {"name": "r²SCAN+U (U = 2.5 eV on Fe), with Löwdin's projections of the states", "program": "our DFT code", "known_error": "In our tests on eleven compounds of Cr to Ni, VASP's U, which acts on other orbitals than our DFT code's, gave the d states 1 to 9 points more of the valence edge, in one made the lowest empty state another band's, and moved the d states' centre up by up to 0.4 eV and the anion's p down by up to 0.6 in the five where those were compared, while another choice of orbitals often changes a share by 10 to 60% of itself."}, "notes": ["Our DFT code projects the states on free atoms' orbitals, made orthogonal by Löwdin's method, and our own script averages over energy, so counts and shares are approximate.", "A shell's centre is the mean energy of the middle 80% of its filled states, over all its element's atoms, and its marks are the means around their 10% and 90% points. Its count includes its share of the bonds, so a formally empty shell has one too.", "What a shell has below the lowest energy that is counted, as in the 2s bands of N, O and F, is left out, so its count can be short.", "Energies are from the valence-band top, and states are counted down to −12 eV. A shell may have gaps between its marks, so its centre is a mean and needn't be a level. Weight in a distant band can pull a mark far out, and the centre too.", "The U lowers the filled states of the shell that it acts on and raises the empty ones, so these figures depend on its size.", "The shares of the highest filled and the lowest empty state are means over any states that are degenerate with them. Those within 0.3 eV can differ, since a flatter band nearby can outweigh that state.", "The rest of the states lies in shells that aren't named, such as most elements' outer s, or in no orbital, as between the atoms. Most metals' empty p shells aren't projected on, so their neighbours' counts and shares take in part of that weight.", "The d shell of Y is wide enough to take in part of the neighbours' states, so its weight in the filled states can be too high.", "The remaining notes are on the crystal's structure and ground state.", "The measured crystal that matches it was made under high pressure, and may be only metastable at normal pressure.", "r²SCAN binds monovalent Cu in oxides too weakly against divalent Cu and the metal, by about 0.1 eV for each Cu atom in our test against measurement. So it makes Cu₂O unstable against CuO and Cu, though the real one is stable.", "In our tests on oxides, the gap in r²SCAN with a U missed measured ones by 0.5 eV on average, and was about as often too wide as too narrow.", "r²SCAN+U can choose the wrong magnetic order, or give one to a crystal that really has none."], "values": {"filled_shells": {"Y 4d": {"electrons_per_atom": 1.1, "centre_eV": -3.21, "lower_mark_eV": -6.2, "upper_mark_eV": -1.0}, "Cu 3d": {"electrons_per_atom": 9.1, "centre_eV": -2.86, "lower_mark_eV": -5.2, "upper_mark_eV": -1.2}, "Fe 3d": {"electrons_per_atom": 5.6, "centre_eV": -5.59, "lower_mark_eV": -7.0, "upper_mark_eV": -1.5}, "O 2p": {"electrons_per_atom": 5.1, "centre_eV": -3.13, "lower_mark_eV": -6.1, "upper_mark_eV": -0.7}}, "shares_within_0.3_eV_of_the_valence_band_top_percent": {"O 2p": 69, "Fe 3d": 18, "Cu 3d": 9, "the rest": 3}, "shares_within_0.3_eV_of_the_conduction_band_bottom_percent": {"O 2p": 51, "Cu 3d": 35, "Fe 3d": 9, "Y 4d": 1, "the rest": 4}, "shares_of_the_highest_filled_state_percent": {"O 2p": 69, "Fe 3d": 18, "Cu 3d": 10, "the rest": 3}, "shares_of_the_lowest_empty_state_percent": {"O 2p": 48, "Cu 3d": 36, "Fe 3d": 11, "the rest": 4}}, "structure": {"cell": {"a": 7.365}, "sites": [["Y", "2a", 0, 0, 0], ["Cu", "6b", 0, 0.5, 0.5], ["Fe", "8c", 0.25, 0.25, 0.25], ["O", "24g", 0, 0.1648, 0.3085]], "relaxed_in": "r²SCAN+U (U = 2.5 eV on Fe)", "starting_structure": "a measured one from the Crystallography Open Database"}, "ground_state": {"method": "r²SCAN+U", "program": "our DFT code", "energy_above_hull_meV_per_atom": 24, "magnetic_order": "antiferromagnetic"}, "run_times": {"this_property": ["Our DFT code, r²SCAN+U single point with density of states (40 atoms, 4×4×4 k-mesh, 8×8×8 k-mesh for the density of states, spin-polarised): 46 s on 16 vCPUs (AMD EPYC)."]}}